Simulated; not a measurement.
{"formula": "YScHf2As4", "space_group": "P2/m", "property": "plasma frequency and Fermi velocity", "method": {"name": "r²SCAN", "program": "The DFT code and BoltzTraP2 26.3.1", "known_error": "In our tests on 28 metals, its plasma frequencies missed the measured ones by 13% in the median and were mostly too high, most of all in the magnets Fe and FeSn, at 1.7 and 2.6 times the measured."}, "notes": ["BoltzTraP2 interpolated the bands from 2439 irreducible k-points. The sums over the Fermi surface are at 300 K, without spin–orbit coupling. The plasma frequency is Drude's, unscreened. All electrons are taken to have one mean free path λ, which isn't calculated. Correlations that make electrons heavier are left out."], "values": {"plasma_frequency_eV": 4.83, "rms_fermi_velocity_1e5_m_per_s": 6.89, "resistivity_times_mean_free_path_1e-16_ohm_m2": 15.4, "lowest_plasma_frequency_eV": 4.57, "highest_plasma_frequency_eV": 5.03, "resistivity_times_mean_free_path_along_best_axis_1e-16_ohm_m2": 14.3, "resistivity_times_mean_free_path_along_worst_axis_1e-16_ohm_m2": 17.0}, "structure": {"cell": {"a": 6.734, "b": 3.888, "c": 6.792, "beta": 109.34}, "sites": [["Y", "1a", 0, 0, 0], ["Sc", "1e", 0.5, 0.5, 0], ["Hf", "1f", 0, 0.5, 0.5], ["Hf", "1g", 0.5, 0, 0.5], ["As", "2m", 0.2536, 0, 0.7422], ["As", "2n", 0.2602, 0.5, 0.2623]], "relaxed_in": "r²SCAN", "starting_structure": "a calculated one from the Alexandria database"}, "ground_state": {"method": "r²SCAN", "program": "dft", "energy_above_hull_meV_per_atom": 26, "magnetic_order": "none"}, "notes_on_the_results": {"notes": ["The plasma frequency is 5.03 eV at 6° from a, 4.87 along b and 4.57 at 6° from the normal to the ab plane, with a root mean square of 4.83. On their own k-mesh, these sums have 0.39 states per eV and atom at the Fermi level.", "The resistivity times λ is 14.3 × 10⁻¹⁶ Ω m² at 6° from a, 15.1 along b and 17.0 at 6° from the normal to the ab plane, with a harmonic mean of 15.4."]}, "run_times": {"this_property": ["r²SCAN single point with band energies, 8 runs (8 atoms, 250 k-points): from 11 s (bands at 126 k-points) to 32 s (bands at 1,219 k-points) on 16 vCPUs (AMD EPYC), summing to 2.4 min.", "BoltzTraP2, band interpolation and Boltzmann transport, 4 runs (8 atoms, 6 bands): from 6 s (882 irreducible k-points) to 34 s (2,439 irreducible k-points) on 4 vCPUs (AMD EPYC), summing to 54 s.", "Together these used 43 vCPU-minutes."]}}